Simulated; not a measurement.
{"formula": "Rb5PSe4F2", "space_group": "Amm2", "property": "spin–orbit splittings at the band edges", "method": {"name": "r²SCAN with spin–orbit coupling", "program": "dft", "known_error": "In our tests on 11 semiconductors with no atom heavier than tellurium, r²SCAN's split-off energies were typically 5% under the measured ones (in Carrier and Wei, arXiv:cond-mat/0403409), while its gaps are usually too narrow, and its spin splittings have had only one test against measurement (Sakano et al., arXiv:1205.3005)."}, "notes": ["The bands, and so the gap, were made self-consistent with spin–orbit coupling, with no atom moved.", "Coordinates of k are in the reciprocal axes of the conventional cell.", "The remaining notes are on the crystal's structure and ground state.", "The gap in r²SCAN+rVV10 is typically 20 to 30% too narrow, by our tests."], "structure": {"cell": {"a": 8.61, "b": 12.197, "c": 7.489}, "sites": [["Rb", "2a", 0, 0, 0], ["Rb", "8f", 0.2197, 0.2082, 0.3689], ["P", "2b", 0.5, 0, 0.8724], ["Se", "4c", 0.2901, 0, 0.7003], ["Se", "4e", 0.5, 0.1435, 0.0509], ["F", "4d", 0, 0.2085, 0.1058]], "relaxed_in": "r²SCAN+rVV10", "starting_structure": "a calculated one from the Alexandria database"}, "values": {"r²SCAN_gap_without_the_coupling_eV": 2.06, "r²SCAN_gap_with_the_coupling_eV": 2.04, "valence_top_at": "zone-boundary point k = (0.5, 1, 0)", "conduction_bottom_at": "zone-boundary point k = (0, 1, 0)", "valence_spin_splitting_meV": 0, "valence_spin_splitting_coefficient_α_eV_Å": "under 0.05", "conduction_spin_splitting_meV": 0, "conduction_spin_splitting_coefficient_α_eV_Å": "under 0.05"}, "ground_state": {"method": "r²SCAN+rVV10", "program": "dft", "energy_above_hull_meV_per_atom": 84, "magnetic_order": "none"}, "notes_on_the_results": {"notes": ["Without the coupling, the valence edge at the zone-boundary point k = (0.5, 1, 0) has three levels within 313 meV. With it, the second pair of levels there lies 267 meV lower than the first, and the third 405 meV lower. The closest fit to one threefold level has a split-off energy of 180 meV. That doesn't count as a value, since levels so far apart may be unrelated, and fit by chance.", "Without the coupling, the conduction edge isn't a threefold level that lies clear of the other bands, so it gets no split-off energy.", "Spins at the valence edge: the band's two branches lie within 1 meV of each other. Near the zone-boundary point k = (0.5, 1, 0) they have no splitting that is linear in k, or one with a coefficient under 0.05 eV Å. The fit gives about 0.042, which is too small to be resolved here.", "Spins at the conduction edge: the band's two branches lie within 1 meV of each other. Near the zone-boundary point k = (0, 1, 0) they have no splitting that is linear in k, or one with a coefficient under 0.05 eV Å. The fit gives about 0.020, which is too small to be resolved here."]}, "run_times": {"this_property": ["r²SCAN single point, 2 runs (12 atoms): 16 s (36 k-points) and 37 s (90 k-points) on 4 vCPUs (Intel Xeon).", "r²SCAN single point with band energies (12 atoms, 36 k-points, bands at 45 k-points): 16 s on 16 vCPUs (Intel Xeon).", "r²SCAN single point with band energies (12 atoms, 36 k-points, bands at 8 k-points): 28 s on 4 vCPUs (Intel Xeon).", "r²SCAN+SOC single point with band energies (12 atoms, 36 k-points, with a search for the band edges over many further k-points): 69 s on 16 vCPUs (Intel Xeon).", "Together these used 28 vCPU-minutes."]}}